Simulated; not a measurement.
{"formula": "LaPdAl", "space_group": "Pnma", "property": "electric field gradients and quadrupole couplings", "method": {"name": "r²SCAN", "program": "our DFT code", "known_error": "In our tests on 74 crystals, 83 quadrupole couplings of various elements lay typically 10% from the measured ones, and within 25% four times in five, though small ones can be far off."}, "notes": ["The gradients are for atoms at rest. Vzz is the tensor's principal value of largest size. A coupling is the size of eQVzz/h, for the isotope's tabulated quadrupole moment Q (Stone, IAEA, INDC(NDS)-0833, 2021).", "The gradient at Pd is what is left of large parts that cancel. In our repeats of gradients over 0.3 × 10²¹ V/m² that passed our other checks, our DFT code's and VASP's sizes differed by over a quarter at 3 of 36 sites of Pd and 12 of 55 of Pt."], "caution": "Some of these results are doubtful; see the notes after them.", "values": {"sites": {"La": {"Vzz_1e21_V_per_m2": 10.5, "asymmetry": 0.04, "isotope": "139La", "quadrupole_coupling_size_MHz": 52.5, "highest_NQR_line_MHz": 11.3}, "Pd": {"Vzz_1e21_V_per_m2": 16.7, "asymmetry": 0.04, "isotope": "105Pd", "quadrupole_coupling_size_MHz": 267, "highest_NQR_line_MHz": 80.1}, "Al": {"Vzz_1e21_V_per_m2": -1.39, "asymmetry": 0.44, "Vzz_axis": "at 42° to its shortest bond (to Pd)", "isotope": "27Al", "quadrupole_coupling_size_MHz": 4.92, "highest_NQR_line_MHz": 1.43}}}, "structure": {"cell": {"a": 7.286, "b": 4.616, "c": 7.846}, "sites": [["La", "4c", 0.0452, 0.25, 0.1719], ["Pd", "4c", 0.2853, 0.25, 0.8805], ["Al", "4c", 0.1358, 0.25, 0.5645]], "relaxed_in": "r²SCAN", "starting_structure": "a calculated one from the Open Quantum Materials Database"}, "ground_state": {"method": "r²SCAN", "program": "our DFT code", "energy_above_hull_meV_per_atom": 0, "magnetic_order": "none"}, "notes_on_the_results": {"notes": ["By Löwdin's projections, Al's p orbital along the axis of Vzz holds 0.83 electrons, and the two across it 0.72 each on average. These counts move charge from anions to cations, so they compare only between sites with like neighbours, and to about 0.03 electron. In our tests an imbalance of under 0.2 electron followed the gradient poorly.", "At La and Pd, a coarser mesh of k-points may change the gradient by up to a quarter, or by 0.04 × 10²¹ V/m² where it is small."]}, "run_times": {"this_property": ["Our DFT code, r²SCAN single point with electric field gradients (12 atoms, 672 k-points): 15 s on 16 vCPUs (AMD EPYC).", "Our DFT code, r²SCAN single point with electric field gradients (12 atoms, 320 k-points): 25 s on 4 vCPUs (AMD EPYC).", "Our DFT code, r²SCAN single point (12 atoms, 320 k-points): 41 s on 4 vCPUs (AMD EPYC).", "Together these used 8.4 vCPU-minutes."]}}